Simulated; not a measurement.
{"formula": "PbTaSe2", "space_group": "P-6m2", "property": "relaxed structure and ground state", "method": {"name": "r²SCAN+rVV10", "program": "dft", "spin_orbit_shift_from": {"band gap": "r²SCAN+rVV10+SOC", "formation energy": "r²SCAN+rVV10+SOC"}, "in_general": "The crystal is relaxed with density functional theory in a plane-wave PAW code, using r²SCAN+rVV10, with spin. That is r²SCAN, a meta-GGA functional, with the nonlocal rVV10 term for dispersion forces. DFT starts from a learned potential's guess (PET-MAD or PET-OMat) where that lies near the starting structure, and from the starting structure too where the guess goes far. A few collinear magnetic orders are tried wherever a moment survives, and the relaxation keeps the starting symmetry unless such an order lowers it. All this is at 0 K, for perfectly ordered crystals, without zero-point energy, spin–orbit coupling or a Hubbard U."}, "structure": {"cell": {"a": 3.447, "c": 9.361}, "sites": [["Pb", "1a", 0, 0, 0], ["Ta", "1d", "1/3", "2/3", 0.5], ["Se", "2g", 0, 0, 0.3236]], "relaxed_in": "r²SCAN+rVV10", "starting_structure": "a measured one from the Crystallography Open Database", "before_relaxation": {"space_group": "P-6m2", "cell": {"a": 3.44, "c": 9.35}, "sites": [["Pb", "1a", 0, 0, 0], ["Ta", "1d", "1/3", "2/3", 0.5], ["Se", "2g", 0, 0, 0.31]]}}, "values": {"volume_Å3_per_atom": 24.08, "density_g_per_cm3": 9.41, "formation_energy_eV_per_atom": -0.769, "cohesive_energy_eV_per_atom": 4.98, "band_gap_eV": 0.0, "formation_energy_with_spin_orbit_eV_per_atom": -0.758, "band_gap_with_spin_orbit_eV": 0.0, "magnetic_order": "none"}, "measured": ["Measured at an unlisted temperature: a = 3.440 Å and c = 9.350 Å (Physica B and C (Netherland) 99, 121, 1980; COD 1537921). The relaxed volume is 0.5% larger. In the measured cell, the relaxed fractional coordinates put every atom within 0.13 Å of its measured place. One Pb atom's 2 nearest Se in the measured crystal lie at a mean of 2.90 Å, and in the relaxed one the same atoms lie at a mean of 3.03 Å. One Ta atom's 6 nearest Se in the measured crystal lie at a mean of 2.66 Å, and in the relaxed one the same atoms lie at a mean of 2.59 Å. Either the calculation or the measurement may be at fault, since published coordinates are often much less sure than the cell."], "notes_on_the_results": {"notes": ["Relaxed PbTaSe₂: space group P-6m2, 4 atoms in the primitive cell, 24.08 Å³ per atom, 9.41 g/cm³", "Neighbours: Pb has 2 Se at 3.03 Å (180° apart) and 6 Pb at 3.45 Å. Ta has 6 Se at 2.59 Å and 6 Ta at 3.45 Å [TaSe₆ trigonal prism]. Se has 3 Ta at 2.59 Å and 1 Pb at 3.03 Å.", "DFT ends in this structure both from the starting structure and from a learned potential's guess.", "Formation energy: −0.769 eV per atom, from fcc Pb (space group Fm-3m), bcc Ta (space group Im-3m) and trigonal Se (space group P3_121).", "Magnetism: no moments. No lower state came from starting with parallel spins.", "Band gap (r²SCAN+rVV10): none, so it is a metal. The density of states at the Fermi level, averaged over about 0.1 eV, is 0.43 per eV per atom.", "In r²SCAN+rVV10 it is a metal with spin–orbit coupling and without it. The coupling lowers the density of states at the Fermi level by 0.01 per eV per atom, to 0.42.", "In r²SCAN+rVV10 the coupling raises the formation energy by 0.011 eV per atom, to −0.758."]}, "run_times": {"this_calculation": ["r²SCAN+rVV10 single point, 5 runs (4 atoms): from 6 s (147 k-points, spin-polarised) to 9 s (400 k-points, spin-polarised, light settings) on 4 vCPUs (AMD EPYC), summing to 36 s.", "r²SCAN+rVV10 relaxation, 2 runs (4 atoms): 7 s (192 k-points, 5 steps) and 12 s (484 k-points, 6 steps) on 4 vCPUs (AMD EPYC).", "r²SCAN+rVV10 relaxation (4 atoms, 2,527 k-points, 5 steps): 9 s on 16 vCPUs (AMD EPYC).", "r²SCAN+rVV10 single point with band energies (4 atoms, 720 k-points, bands at 184 k-points): 15 s on 4 vCPUs (AMD EPYC).", "r²SCAN+rVV10 single point with density of states (4 atoms, 1,734 k-points): 16 s on 4 vCPUs (AMD EPYC).", "r²SCAN+rVV10+SOC single point with density of states (4 atoms, 1,734 k-points): 12 s on 16 vCPUs (AMD EPYC).", "Together these used 11 vCPU-minutes."]}}